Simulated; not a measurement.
{"formula": "LiCuMnCl4", "space_group": "Imma", "property": "magnetic ordering temperature, exchange couplings and magnons", "method": {"name": "r²SCAN+U (U = 1.7 eV on Mn) fit to collinear orders' energies, with a classical Monte Carlo", "program": "The DFT code and UppASD 6.0.2", "known_error": "On oxides and fluorides with a U it was mostly too low, and came within a quarter of the measured ordering temperature for 7 of 9 in our first test but only 1 of 11 in a second, where it gave 0.1 to 2 times the measured one, and it was far too high for a ferromagnetic iodide."}, "notes": ["These values belong to the calculated collinear order, which may well not be the real one, and another order would have others.", "The couplings are from the energies of collinear orders, with the relaxed crystal held. 14 runs were made, in cells of up to 28 atoms. The k-meshes have 24 to 45 points.", "The Curie–Weiss temperature is much rougher than an ordering temperature, and can have the wrong sign where couplings compete.", "With the same couplings, quantum spins S would have mean-field and Curie–Weiss temperatures (S + 1)/S times as large as these classical ones.", "With a U the couplings and magnons may still be too strong. Classical spins order too low, which can hide that in the temperature.", "The remaining notes are on the crystal's structure and ground state.", "r²SCAN binds monovalent Cu in halides too weakly against divalent Cu and the metal, by 0.3 to 0.5 eV for each Cu atom in our tests against measurement. So it makes the real CuCl, CuBr and CuI unstable, and halides with less Cu too stable.", "In our tests on five chlorides and bromides, the gap in r²SCAN with a U was up to 1.5 eV too narrow.", "r²SCAN+U can choose the wrong magnetic order, or give one to a crystal that really has none."], "caution": "Some of these results are doubtful; see the notes after them.", "structure": {"cell": {"a": 7.256, "b": 7.433, "c": 10.344}, "sites": [["Li", "4c", 0.25, 0.25, 0.25], ["Cu", "4e", 0, 0.25, 0.6423], ["Mn", "4a", 0, 0, 0], ["Cl", "8h", 0, 0.0133, 0.2423], ["Cl", "8i", 0.2439, 0.25, 1.0004]], "relaxed_in": "r²SCAN+U (U = 1.7 eV on Mn)", "starting_structure": "a calculated one, made by putting other elements into a structure from the Materials Project or the Crystallography Open Database and relaxing it with the learned potential PET-OMat"}, "values": {"neel_temperature_K": null}, "ground_state": {"method": "r²SCAN+U", "program": "dft", "energy_above_hull_meV_per_atom": 14, "magnetic_order": "antiferromagnetic"}, "notes_on_the_results": {"notes": ["The fit is too poor for any of the figures below to be given as a value. Such a misfit comes from couplings of more than two spins, from orbitals that are filled differently in different orders, or from longer couplings than could be fitted.", "They are fitted to E = −Σ J e·e over pairs of unit vectors, so a positive J favours parallel spins. There are 6 couplings, out to 7.4 Å, which take in those of longer bonds. Of the couplings, 2 are too small to tell from none, and taken as none. The fit misses the energies by 0.18 meV per spin, where those energies span 2.3 meV per spin. The spins are Mn 5.0 μB, by the orders' net moments.", "The chief couplings in meV, each with the first atom's number of such neighbours and how their spins lie: Mn–Mn +0.41 (2 at 3.72 Å, parallel), −0.24 (2 at 7.26 Å, parallel), −0.24 (4 at 7.33 Å, opposed), −0.16 (4 at 7.33 Å, opposed).", "All of one atom's couplings add up to: Mn +1.94 meV. In such a sum each counts as positive where it favours this order. In the model, parallel spins lie 1.6 meV per spin above this order, with the structure held.", "Cooled in UppASD, the model ends in a spiral or canted state, 0.01 meV per spin below this order. That gain is 1.3% of the cooled state's energy. In that state the Mn–Mn pairs at 7.26 Å that are parallel in this order have a mean cosine of +0.42, and the Mn–Mn pairs at 7.33 Å that are opposed in this order have a mean cosine of −0.84. The gain is under twice what the fit misses its own energies by, so it doesn't show which state is really lower.", "In a classical Monte Carlo (UppASD) the cooled state orders at 5.0 K, against 7.6 K in mean field. That state isn't the collinear order that was calculated. The Curie–Weiss temperature is −4.9 K for these classical spins."]}, "run_times": {"this_property": ["r²SCAN+U single point, 5 runs (spin-polarised): from 14 s (14 atoms, 45 k-points) to 48 s (28 atoms, 24 k-points) on 4 vCPUs, summing to 2.5 min.", "r²SCAN+U single point, 9 runs (28 atoms, 24 k-points, spin-polarised): 6 to 26 s each on 16 vCPUs, summing to 2.3 min.", "UppASD, classical Heisenberg Monte Carlo temperature scan with the model's ground state (4 spins and 24 couplings per cell, supercells of some thousands of spins): 54 s on 16 vCPUs (AMD EPYC).", "Together these used 61 vCPU-minutes."]}}